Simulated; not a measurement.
{"formula": "HfVAs", "space_group": "Pnma", "property": "plasma frequency and Fermi velocity", "method": {"name": "r²SCAN", "program": "The DFT code and BoltzTraP2 26.3.1", "known_error": "In our tests on 28 metals, its plasma frequencies missed the measured ones by 13% in the median and were mostly too high, most of all in the magnets Fe and FeSn, at 1.7 and 2.6 times the measured."}, "notes": ["BoltzTraP2 interpolated the bands from 1218 irreducible k-points. The sums over the Fermi surface are at 300 K, without spin–orbit coupling. The plasma frequency is Drude's, unscreened. All electrons are taken to have one mean free path λ, which isn't calculated. Correlations that make electrons heavier are left out.", "These are the figures of the magnetic order that is given, and can change much with that order."], "caution": "The crystal's structure or ground state is in some doubt; see the notes after the results.", "values": {"plasma_frequency_eV": 1.84, "rms_fermi_velocity_1e5_m_per_s": 2.38, "resistivity_times_mean_free_path_1e-16_ohm_m2": 36.7, "lowest_plasma_frequency_eV": 1.69, "highest_plasma_frequency_eV": 1.95, "resistivity_times_mean_free_path_along_best_axis_1e-16_ohm_m2": 33.1, "resistivity_times_mean_free_path_along_worst_axis_1e-16_ohm_m2": 41.6}, "structure": {"cell": {"a": 6.738, "b": 3.561, "c": 8.078}, "sites": [["Hf", "4c", 0.0442, 0.25, 0.1672], ["V", "4c", 0.1279, 0.25, 0.5584], ["As", "4c", 0.2567, 0.25, 0.861]], "relaxed_in": "r²SCAN", "starting_structure": "a calculated one, made by putting other elements into a structure from the Materials Project or the Crystallography Open Database and relaxing it with the learned potential PET-OMat"}, "ground_state": {"method": "r²SCAN", "program": "dft", "energy_above_hull_meV_per_atom": 0, "magnetic_order": "antiferromagnetic", "kind_of_order_is_decided_in_this_method": false}, "notes_on_the_results": {"notes": ["The plasma frequency is 1.95 eV along a, 1.87 along b and 1.69 along c, with a root mean square of 1.84. On their own k-mesh, these sums have 0.37 states per eV and atom at the Fermi level.", "The resistivity times λ is 33.1 × 10⁻¹⁶ Ω m² along a, 36.3 along b and 41.6 along c, with a harmonic mean of 36.7.", "The remaining notes are on the crystal's structure and ground state.", "The magnetic order is undecided, since the lowest states are too close to rank with confidence. Only some starts reach its moments, and DFT often gives such a metal moments that the real one lacks, so this one's may not be real."]}, "run_times": {"this_property": ["r²SCAN single point with band energies, 8 runs (12 atoms, 420 k-points, spin-polarised): from 55 s (bands at 75 k-points) to 2.3 min (bands at 609 k-points) on 16 vCPUs (AMD EPYC), summing to 15 min.", "BoltzTraP2, band interpolation and Boltzmann transport, 4 runs (12 atoms, 16 bands): from 5 s (75 irreducible k-points) to 16 s (1,218 irreducible k-points) on 4 vCPUs (AMD EPYC), summing to 34 s.", "Together these used 4.0 vCPU-hours."]}}